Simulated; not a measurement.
{"formula": "Ti7Zn2In3", "space_group": "Fmmm", "property": "magnetic moments under pressure", "method": {"name": "r²SCAN, from cells of slightly less and more volume with the shape and atoms relaxed, at 0 K", "program": "dft", "known_error": "In our tests of r²SCAN on three strongly magnetic metals, the net moment's fall with pressure was within 12% of the measured one in two of them, but three times too small in YFe₂, and in 29 crystals whose d ln m/d ln V was 1 or more, another meta-GGA found no magnetic order in half, and typically differed by a factor of two in the rest."}, "notes": ["The remaining notes are on the crystal's structure and ground state.", "r²SCAN can give a metal moments that are too large, or that the real one lacks, and can choose the wrong order."], "caution": "The crystal's structure or ground state is in some doubt; see the notes after the results.", "values": {"log_moment_slope_with_log_volume": 1.28, "hydrostatic_bulk_modulus_GPa": 102}, "structure": {"cell": {"a": 5.766, "b": 8.606, "c": 17.233}, "sites": [["Ti", "4a", 0, 0, 0], ["Ti", "8f", 0.25, 0.25, 0.25], ["Ti", "16j", 0.25, 0.25, 0.0837], ["Zn", "8i", 0, 0, 0.1616], ["In", "4b", 0, 0, 0.5], ["In", "8i", 0, 0, 0.3268]], "relaxed_in": "r²SCAN", "starting_structure": "a calculated one from the Alexandria database"}, "ground_state": {"method": "r²SCAN", "program": "dft", "energy_above_hull_meV_per_atom": 54, "magnetic_order": "antiferromagnetic"}, "notes_on_the_results": {"notes": ["With 2% less and more volume (steps of 0.02 in ln V), and the shape and atoms relaxed, in the same magnetic order, the pressure changes by +2.13 and −1.95 GPa, which is a bulk modulus of 102 GPa. Each 1% of volume changes a by 0.33%, b by 0.35% and c by 0.32%.", "The integral of the spin density's size, which is 0.69 μB per atom, changes by −2.55% when squeezed and by +2.59% when stretched, so d ln m/d ln V is 1.28.", "The remaining notes are on the crystal's structure and ground state.", "In its magnetic order, a distortion strains the crystal by up to 0.2% and shifts atoms by up to 0.02 Å, which is averaged out in the structure that is given."]}, "run_times": {"this_property": ["r²SCAN relaxation in a fixed cell, 9 runs (24 atoms, 200 k-points, spin-polarised): from 86 s (1 step) to 3.8 min (3 steps) on 16 vCPUs (Intel Xeon), summing to 19 min."]}}